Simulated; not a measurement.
{"material": "amorphous In₅₅Hf₂₉Sn₁₆ oxide", "family": "amorphous oxide semiconductors", "design": {"base": "In", "second": "Sn", "second_percent": 16, "third": "Hf", "third_percent": 29, "fourth": null, "fourth_percent": 0}, "nominal_atomic_percent": {"Hf": 10.64, "In": 20.18, "O": 63.3, "Sn": 5.87}, "method": "One cell of this glass, which learned potentials quenched from the melt and DFT then relaxed. One cell's values scatter about the glass's. Springs kept the hot anions from pairing. So fast a quench leaves more disorder than a real glass has, and the composition may really crystallise or unmix. VASP then calculated the cells in r²SCAN+rVV10 at one k-point, without spin. A cell counts as relaxed if no force is over 0.15 eV/Å. A learned potential proposes how the ions follow a strain or a field, and directions in which it slides are pinned. That can leave one cell's modulus a fifth too high. The moduli are Voigt's averages, an upper bound. Neighbours are counted within 1.32 times the cation's usual distance to its three nearest anions, and their means are over the cations. The mean bond length averages each kind of bond's median. The formation energy is from the elements' crystals and molecules, whose runs had their own cutoff and k-meshes, with no correction. The electrons' responses are plain r²SCAN's. The spectrum is of independent electrons on a finer mesh, with the empty bands raised by HSE06's shift. Tauc's line is fitted where α is 30,000 to 200,000 per cm, and no gap is given where it ends well below the cells' lowest transitions. The index is at 633 nm, from ε∞ in a finite field, with that spectrum's dispersion.", "check_against_measurements": {"summary": "Against measurements on dense films and bulk glasses of oxides and oxynitrides, this method's mean error, and its root-mean-square error in a change, were: density 1% low and 5% (45 cases); Young's modulus 18% low and 21% (29 cases); index 1% high and 3% (34 cases); dielectric constant κ 3% low and 37% (76 cases); Tauc gap 13% low and 23% (31 cases, and 1 with no value). Over amorphous materials of all sorts, they were 1% high and 2% for 50 bond lengths, and 1% high and 13% for 53 coordination numbers. No formation energy or thermal conductivity was compared.", "properties": {"density": {"bar": "met", "least_change_taken_as_resolved": "12%"}, "Young's modulus": {"bar": "missed, with an error in a change of 21% (23% among films), against a bar of 11% and 64% for predicting no change", "least_change_taken_as_resolved": "26%"}, "refractive index": {"bar": "missed, with an error in a change of 4.1% among films, against a bar of 3.5% and 19% for predicting no change", "least_change_taken_as_resolved": "7%"}, "dielectric constant κ": {"bar": "missed, with an error in a change of 37% (45% among films), against a bar of 15% and 90% for predicting no change", "least_change_taken_as_resolved": "57%"}, "mean bond length": {"bar": "missed, with an error in a change of 2.7% among films, against a bar of 2% and 22% for predicting no change", "least_change_taken_as_resolved": "4%"}, "mean coordination number": {"bar": "missed, with an error in a change of 13% (15% among films), against a bar of 10% and 69% for predicting no change", "least_change_taken_as_resolved": "17%"}}}, "atoms_in_the_cell": {"Hf": 10, "In": 20, "O": 62, "Sn": 6}, "density_g_per_cm3": 7.565, "youngs_modulus_gpa": 128.553, "mean_coordination": 5.944, "mean_bond_length_angstrom": 2.141, "formation_energy_ev_per_atom": -2.357, "bulk_modulus_gpa": 129.754, "shear_modulus_gpa": 48.152, "failures": [], "structure_from_the_learned_potential": {"cubic_cell_side_angstrom": 10.844, "positions_angstrom": {"Hf": [[8.517, 2.608, 6.266], [6.381, 0.99, 3.233], [4.655, 4.437, 3.897], [0.375, 9.014, 7.519], [3.319, 9.798, 5.839], [0.92, 7.216, 9.897], [7.861, 5.774, 5.403], [9.763, 4.524, 10.753], [8.163, 3.767, 2.986], [9.374, 8.805, 0.492]], "In": [[5.452, 3.503, 0.916], [4.365, 6.4, 9.644], [1.603, 6.571, 5.117], [5.328, 7.239, 6.145], [6.625, 4.33, 8.744], [5.406, 1.81, 6.063], [7.925, 7.246, 8.701], [10.756, 1.675, 1.065], [4.455, 1.799, 9.117], [8.645, 8.998, 4.219], [2.052, 3.668, 9.967], [5.272, 9.345, 0.784], [1.298, 9.382, 2.468], [2.146, 10.423, 10.57], [3.075, 1.229, 3.132], [0.407, 0.143, 4.95], [7.356, 6.587, 1.724], [1.433, 5.707, 1.824], [3.848, 7.593, 2.837], [8.314, 10.366, 7.619]], "O": [[3.713, 2.813, 10.775], [2.523, 6.482, 0.053], [7.637, 10.756, 4.107], [6.285, 0.127, 1.363], [9.259, 2.53, 10.667], [3.885, 3.111, 5.289], [10.182, 0.005, 8.346], [9.832, 8.307, 9.2], [5.686, 7.731, 2.017], [9.215, 10.821, 0.64], [5.89, 5.42, 5.122], [6.036, 6.3, 8.007], [1.517, 10.831, 6.837], [0.71, 5.203, 3.711], [1.722, 9.005, 9.075], [8.338, 4.787, 1.191], [6.161, 4.64, 2.549], [7.75, 7.728, 10.738], [7.016, 2.621, 4.504], [0.783, 3.83, 0.856], [2.321, 10.343, 4.113], [1.122, 1.454, 9.921], [4.237, 8.382, 4.719], [4.764, 0.475, 4.488], [3.457, 5.758, 5.65], [4.508, 0.318, 7.293], [9.94, 3.124, 7.842], [1.524, 1.996, 4.215], [6.935, 8.83, 7.595], [4.181, 10.758, 9.956], [9.169, 6.47, 6.803], [1.754, 7.462, 3.116], [4.615, 2.543, 2.717], [10.541, 6.457, 0.559], [3.462, 5.458, 2.715], [7.293, 1.2, 6.903], [1.638, 0.598, 1.601], [5.1, 8.271, 9.915], [8.301, 5.757, 3.49], [7.572, 4.186, 6.895], [10.412, 9.966, 3.425], [7.287, 2.292, 1.807], [1.616, 8.498, 5.916], [8.693, 5.242, 9.168], [0.719, 6.948, 7.829], [0.501, 5.003, 9.397], [7.05, 10.677, 9.432], [10.387, 1.795, 5.837], [9.694, 9.514, 6.123], [3.135, 5.094, 8.634], [4.994, 3.22, 7.676], [8.701, 8.218, 2.266], [9.22, 4.051, 4.955], [1.011, 4.579, 6.228], [5.771, 5.163, 10.519], [0.603, 8.925, 0.521], [7.305, 7.675, 5.181], [6.39, 2.5, 10.008], [4.151, 8.568, 7.299], [9.946, 2.73, 2.819], [2.261, 2.648, 7.946], [3.312, 9.314, 1.527]], "Sn": [[10.415, 5.169, 7.638], [0.253, 3.436, 4.446], [0.518, 1.556, 7.927], [3.156, 4.16, 6.88], [5.327, 9.682, 8.526], [7.666, 1.155, 0.056]]}}, "structure_relaxed_by_dft": {"cubic_cell_side_angstrom": 10.829, "positions_angstrom": {"Hf": [[8.525, 2.601, 6.28], [6.353, 0.973, 3.245], [4.635, 4.426, 3.895], [0.392, 9.007, 7.499], [3.353, 9.831, 5.801], [0.923, 7.208, 9.875], [7.847, 5.771, 5.405], [9.741, 4.512, 10.745], [8.143, 3.758, 2.987], [9.368, 8.775, 0.5]], "In": [[5.45, 3.501, 0.914], [4.356, 6.388, 9.637], [1.594, 6.582, 5.123], [5.31, 7.226, 6.131], [6.621, 4.327, 8.738], [5.42, 1.83, 6.055], [7.91, 7.236, 8.688], [10.736, 1.66, 1.072], [4.435, 1.807, 9.096], [8.636, 8.984, 4.216], [2.052, 3.678, 9.964], [5.293, 9.316, 0.769], [1.297, 9.372, 2.458], [2.155, 10.403, 10.553], [3.065, 1.231, 3.111], [0.4, 0.133, 4.944], [7.338, 6.568, 1.72], [1.416, 5.704, 1.829], [3.828, 7.58, 2.818], [8.312, 10.349, 7.617]], "O": [[3.71, 2.825, 10.763], [2.52, 6.47, 0.062], [7.609, 10.734, 4.145], [6.277, 0.12, 1.376], [9.243, 2.515, 10.645], [3.87, 3.095, 5.28], [10.188, 0.0, 8.33], [9.833, 8.282, 9.19], [5.67, 7.703, 2.008], [9.21, 10.797, 0.65], [5.88, 5.401, 5.117], [6.023, 6.288, 7.992], [1.535, 10.828, 6.826], [0.697, 5.203, 3.72], [1.738, 8.984, 9.057], [8.305, 4.76, 1.183], [6.152, 4.625, 2.557], [7.726, 7.731, 10.721], [7.002, 2.609, 4.509], [0.773, 3.831, 0.856], [2.313, 10.335, 4.093], [1.13, 1.455, 9.912], [4.228, 8.368, 4.698], [4.734, 0.456, 4.497], [3.447, 5.744, 5.62], [4.508, 0.334, 7.268], [9.939, 3.117, 7.845], [1.52, 2.004, 4.188], [6.93, 8.823, 7.588], [4.178, 10.753, 9.934], [9.165, 6.468, 6.794], [1.736, 7.454, 3.111], [4.616, 2.532, 2.722], [10.505, 6.46, 0.559], [3.449, 5.437, 2.693], [7.292, 1.203, 6.915], [1.636, 0.597, 1.591], [5.066, 8.263, 9.886], [8.294, 5.748, 3.488], [7.573, 4.181, 6.895], [10.387, 9.96, 3.403], [7.274, 2.275, 1.815], [1.612, 8.513, 5.89], [8.682, 5.235, 9.163], [0.73, 6.938, 7.796], [0.501, 5.006, 9.387], [7.047, 10.655, 9.434], [10.381, 1.791, 5.835], [9.689, 9.503, 6.112], [3.115, 5.107, 8.615], [4.99, 3.239, 7.664], [8.674, 8.204, 2.266], [9.197, 4.039, 4.951], [1.009, 4.552, 6.23], [5.77, 5.167, 10.516], [0.611, 8.897, 0.509], [7.288, 7.667, 5.179], [6.375, 2.488, 9.99], [4.145, 8.579, 7.267], [9.928, 2.723, 2.814], [2.286, 2.641, 7.942], [3.319, 9.308, 1.514]], "Sn": [[10.407, 5.163, 7.628], [0.248, 3.434, 4.444], [0.541, 1.554, 7.922], [3.154, 4.158, 6.87], [5.318, 9.677, 8.506], [7.653, 1.148, 0.068]]}}, "run_times": ["melt and quench on the learned potential PET-MAD-S 1.6 (with VASP's single points, to correct its pressure), 6 runs (98 to 101 atoms): 3,109 to 9,901 s each on 16 vCPUs (AMD EPYC).", "r²SCAN+rVV10 relaxation in VASP, 6 runs (98 to 101 atoms): 657 to 5,988 s each on 16 vCPUs (AMD EPYC, Intel Xeon).", "r²SCAN response to a field in VASP, 4 runs (98 to 101 atoms): 1,472 to 2,408 s each on 16 vCPUs (AMD EPYC).", "r²SCAN+rVV10 force constants in VASP, 4 runs (98 to 101 atoms): 1,118 to 1,422 s each on 16 vCPUs (AMD EPYC).", "r²SCAN+rVV10 elastic constants in VASP, 6 runs (98 to 101 atoms): 1,334 to 2,093 s each on 16 vCPUs (AMD EPYC, Intel Xeon).", "HSE06 levels in VASP, 4 runs (98 to 101 atoms): 242 to 471 s each on 16 vCPUs (AMD EPYC).", "r²SCAN optical spectrum in VASP, 4 runs (98 to 101 atoms): 1,479 to 2,728 s each on 16 vCPUs (AMD EPYC, Intel Xeon)."]}